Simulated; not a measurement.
{"formula": "Li2AgSnF8", "space_group": "Cmmm", "property": "band gap", "method": {"name": "HSE06, without phonons or spin–orbit coupling, but for the values that name the coupling", "program": "dft", "known_error": "We have no test on such magnets, and in our tests on 44 magnetic insulators of 3d metals HSE06 missed the measured gap by 0.7 eV on average."}, "notes": ["Whether the gap is direct is judged in the zone of the magnetic cell, which is twice as large as the crystal's primitive cell and folds its bands.", "That is with the moments along c, and is only an estimate, since a magnet's band edges may be other states in the two methods.", "The remaining notes are on the crystal's structure and ground state.", "r²SCAN can choose the wrong magnetic order, or give one to a crystal that really has none."], "structure": {"cell": {"a": 6.579, "b": 6.592, "c": 6.763}, "sites": [["Li", "4k", 0, 0, 0.233], ["Ag", "2b", 0.5, 0, 0], ["Sn", "2c", 0.5, 0, 0.5], ["F", "4g", 0.1915, 0, 0], ["F", "4h", 0.2036, 0, 0.5], ["F", "8n", 0, 0.2958, 0.2836]], "relaxed_in": "r²SCAN", "starting_structure": "a calculated one from the Alexandria database"}, "values": {"band_gap_eV": 3.06, "gap_type": "indirect, but nearly direct", "least_direct_gap_eV": 3.08, "band_gap_with_spin_orbit_eV": 3.04, "sizes_of_the_largest_moments_within_atomic_spheres_μB": {"Ag": 0.59, "F": 0.12}}, "ground_state": {"method": "r²SCAN", "program": "dft", "energy_above_hull_meV_per_atom": 53, "band_gap_eV": 1.33, "band_gap_with_spin_orbit_eV": 1.31, "magnetic_order": "antiferromagnetic"}, "notes_on_the_results": {"notes": ["The gap with spin–orbit coupling is HSE06's, less the 0.02 eV that the coupling takes from the gap in r²SCAN on this structure."]}, "run_times": {"this_property": ["HSE06 single point with band energies (24 atoms, 30 k-points, bands at 6 k-points, spin-polarised): 40 s on 16 vCPUs (AMD EPYC)."]}}